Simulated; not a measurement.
{"material": "amorphous BeMgO₂ on GaN", "family": "amorphous insulators on GaN and silicon carbide", "design": {"channel": "GaN", "host": "Be", "guest": "Mg", "share": 0.5, "nitrogen": 0}, "what": "one cell of amorphous BeMgO₂", "formula": "Be35Mg35O70", "method": "Quenched from the melt with the learned potential PET-MAD, which also gave the vibrations, and relaxed with its cell in r²SCAN (our DFT code). The gap with vibrations is from one snapshot, so its difference from the gap at rest is noisy. A gap is at Γ. It passes over one filled level for every 20 anions, and up to as many empty ones that are spread over fewer than ten atoms. The optical permittivity is from r²SCAN in VASP.", "check_against_measurements": {"summary": "Barriers for holes were compared with 18 photoemission values from three groups, mostly of simple oxides on GaN. A change of insulator within one group's values was 0.63 eV off, against 1.03 eV for predicting no change, but among the metal oxides alone it was hardly better than predicting no change. Barriers for electrons failed the same check (1.6 eV off, no better than no change), and oxynitrides, the interface's own dipole and the other properties are unchecked.", "properties": {"barrier for holes": {"bar": "missed, with an error in a change of 0.63 eV, where 0.5 was allowed and predicting no change gives 1.03", "least_change_taken_as_resolved": "0.65 eV"}}, "failed": {"barrier for electrons": "an error in a change of 1.63 eV, against a bar of 0.50 and 1.60 for predicting no change"}}, "known_limit": "Against 12 measured cases on GaN and SiC, ten of this method's conduction edges were within about 0.8 eV, as often high as low. MgO's was about 3 eV too low, and that of an oxide of Al and Ti 1.5 eV too high. So a change in the barrier for electrons between insulators was no better than predicting none.", "caveats": ["By our own rule, a cell is partly crystallised if its cations' strongest Bragg peak is over half a perfect crystal's. Glassy ones have 0.15 to 0.4 of it, and some lie between.", "The hybrid's gaps of these glasses can miss those of real films by about 2 eV either way. Silica's is 9.9 eV against a measured 8.9 (Afanas'ev and Stesmans, 2000), and MgO's barriers on GaN are 2.3 eV for holes and 0.1 for electrons, against a measured 1.2 and 2.8 (Supardan and colleagues, 2019)."], "quench_ps": 15.6, "partly_crystallised": false, "density_g_cm3": 2.733, "optical_permittivity_zz": 2.769, "gap_ev": {"r2scan": 4.44, "hse06": 5.469, "dielectric_dependent_pbe0": 7.283, "dielectric_dependent_pbe0_with_vibrations": 7.001}, "cations": {"Be": {"anions_around": 3.429, "median_bond_angstrom": 1.588}, "Mg": {"anions_around": 4.857, "median_bond_angstrom": 2.046}}, "largest_force_left_ev_angstrom": 0.031, "structure_from_learned_potential": {"lattice_angstrom": [[11.166, 0.0, 0.0], [0.0, 11.166, 0.0], [0.0, 0.0, 11.166]], "sites_fractional": [["Mg", 0.3882, 0.6675, 0.406], ["Be", 0.9291, 0.0176, 0.5906], ["O", 0.6753, 0.5615, 0.2598], ["O", 0.0371, 0.9828, 0.5092], ["Be", 0.2006, 0.892, 0.8882], ["Mg", 0.2495, 0.3592, 0.0582], ["Be", 0.4237, 0.6679, 0.1549], ["Be", 0.524, 0.8229, 0.6043], ["O", 0.1257, 0.8779, 0.0053], ["O", 0.1491, 0.3103, 0.5619], ["O", 0.224, 0.2917, 0.8906], ["Mg", 0.9112, 0.7565, 0.783], ["O", 0.4666, 0.5173, 0.4413], ["O", 0.0135, 0.546, 0.5395], ["O", 0.0664, 0.3715, 0.0495], ["O", 0.8489, 0.5183, 0.0354], ["O", 0.9201, 0.9846, 0.8983], ["Mg", 0.6603, 0.1612, 0.9557], ["Mg", 0.6176, 0.6152, 0.7693], ["Mg", 0.6195, 0.3678, 0.7556], ["Be", 0.0156, 0.6812, 0.5658], ["O", 0.4395, 0.8094, 0.4963], ["Be", 0.6496, 0.0414, 0.1442], ["O", 0.2141, 0.2008, 0.164], ["Mg", 0.8476, 0.5344, 0.2198], ["O", 0.7668, 0.631, 0.4906], ["Mg", 0.4833, 0.3431, 0.3684], ["Mg", 0.3916, 0.2014, 0.8873], ["O", 0.7848, 0.3649, 0.6954], ["Be", 0.7377, 0.9999, 0.3703], ["Be", 0.2573, 0.2807, 0.4727], ["O", 0.9139, 0.8532, 0.074], ["O", 0.2646, 0.5059, 0.1614], ["Be", 0.5007, 0.263, 0.1374], ["Mg", 0.4923, 0.4818, 0.9675], ["Mg", 0.2356, 0.3175, 0.7152], ["Be", 0.2403, 0.4929, 0.2939], ["O", 0.6167, 0.7621, 0.6782], ["Be", 0.3996, 0.9407, 0.5477], ["Be", 0.323, 0.6866, 0.9227], ["Mg", 0.9027, 0.1522, 0.9789], ["Be", 0.0062, 0.9537, 0.0183], ["Mg", 0.821, 0.4697, 0.8553], ["O", 0.3902, 0.3175, 0.5288], ["Be", 0.8424, 0.9933, 0.786], ["Be", 0.2228, 0.6189, 0.0832], ["Mg", 0.6412, 0.5309, 0.4277], ["O", 0.0149, 0.2118, 0.8591], ["O", 0.7168, 0.0504, 0.8013], ["O", 0.8772, 0.6988, 0.2735], ["Mg", 0.7236, 0.2946, 0.299], ["O", 0.4634, 0.0435, 0.4585], ["O", 0.4874, 0.7267, 0.2659], ["Be", 0.5938, 0.0203, 0.5429], ["O", 0.0141, 0.4415, 0.8245], ["O", 0.9793, 0.6908, 0.9252], ["O", 0.7429, 0.8241, 0.9074], ["Be", 0.3805, 0.0936, 0.3531], ["O", 0.8408, 0.3544, 0.1928], ["Be", 0.26, 0.0387, 0.7003], ["Mg", 0.0212, 0.2174, 0.4784], ["Be", 0.8209, 0.9258, 0.9834], ["Be", 0.8565, 0.6905, 0.4053], ["Be", 0.9736, 0.4619, 0.4314], ["O", 0.7554, 0.0339, 0.0529], ["O", 0.5573, 0.2145, 0.8144], ["O", 0.6799, 0.7536, 0.1108], ["O", 0.9498, 0.7666, 0.4777], ["O", 0.643, 0.4839, 0.8813], ["Mg", 0.8432, 0.5093, 0.6063], ["O", 0.0127, 0.1713, 0.2929], ["Mg", 0.1851, 0.4905, 0.5248], ["O", 0.3144, 0.8209, 0.871], ["Be", 0.9927, 0.8887, 0.4003], ["Mg", 0.0144, 0.3455, 0.2164], ["O", 0.2421, 0.3651, 0.3507], ["O", 0.6253, 0.1495, 0.5981], ["O", 0.225, 0.6008, 0.3856], ["Mg", 0.0666, 0.6741, 0.3001], ["O", 0.0681, 0.7246, 0.6844], ["Be", 0.5882, 0.4848, 0.1883], ["O", 0.8781, 0.9119, 0.6768], ["Mg", 0.126, 0.5816, 0.7843], ["O", 0.4267, 0.3193, 0.0263], ["O", 0.3239, 0.1572, 0.7184], ["O", 0.3242, 0.7249, 0.0854], ["O", 0.5023, 0.4803, 0.6776], ["O", 0.9084, 0.1513, 0.6057], ["O", 0.6475, 0.3568, 0.4448], ["O", 0.8822, 0.9556, 0.3311], ["Mg", 0.1533, 0.1181, 0.9164], ["O", 0.5792, 0.3535, 0.2085], ["Be", 0.4506, 0.4421, 0.5559], ["O", 0.2533, 0.1509, 0.4063], ["Mg", 0.939, 0.282, 0.7241], ["O", 0.6527, 0.9607, 0.2567], ["Be", 0.0355, 0.7644, 0.0314], ["Be", 0.0922, 0.1379, 0.1788], ["Mg", 0.762, 0.797, 0.5771], ["O", 0.4256, 0.6069, 0.8545], ["O", 0.1634, 0.9856, 0.7883], ["O", 0.3315, 0.0431, 0.9641], ["O", 0.0074, 0.4973, 0.305], ["Be", 0.6333, 0.824, 0.0014], ["O", 0.4143, 0.2093, 0.2685], ["O", 0.506, 0.9556, 0.6525], ["O", 0.5158, 0.5731, 0.112], ["O", 0.9023, 0.3561, 0.4714], ["O", 0.5534, 0.1334, 0.099], ["Mg", 0.1127, 0.8891, 0.647], ["Be", 0.8203, 0.3782, 0.0605], ["O", 0.8082, 0.6182, 0.7421], ["Be", 0.8968, 0.0939, 0.3159], ["O", 0.0963, 0.6772, 0.1271], ["Mg", 0.2155, 0.846, 0.1697], ["O", 0.3441, 0.9737, 0.2661], ["Be", 0.6362, 0.1343, 0.7325], ["Be", 0.6059, 0.6709, 0.1959], ["Be", 0.3874, 0.536, 0.7433], ["O", 0.686, 0.9329, 0.486], ["O", 0.7889, 0.2865, 0.9649], ["O", 0.2087, 0.593, 0.9402], ["Mg", 0.6133, 0.8998, 0.796], ["Be", 0.2711, 0.2397, 0.286], ["Mg", 0.1947, 0.9834, 0.4153], ["O", 0.2666, 0.9585, 0.583], ["Be", 0.0733, 0.3326, 0.9083], ["O", 0.2631, 0.5025, 0.6873], ["Mg", 0.5039, 0.8936, 0.3331], ["Mg", 0.8039, 0.8498, 0.2114], ["Mg", 0.8184, 0.6924, 0.0082], ["O", 0.0388, 0.081, 0.0689], ["Be", 0.3954, 0.9177, 0.9321], ["Mg", 0.0328, 0.5385, 0.0014], ["O", 0.5278, 0.8914, 0.9509], ["Mg", 0.7638, 0.2509, 0.5338], ["Mg", 0.4479, 0.169, 0.5973], ["Mg", 0.3702, 0.0889, 0.1298], ["O", 0.1132, 0.8562, 0.321], ["O", 0.7765, 0.1423, 0.3659]]}, "structure_after_r2scan": {"lattice_angstrom": [[11.212, -0.075, 0.143], [-0.075, 11.036, -0.012], [0.143, -0.012, 11.227]], "sites_fractional": [["Mg", 0.3873, 0.6688, 0.4054], ["Be", 0.9278, 0.0159, 0.5874], ["O", 0.6709, 0.5673, 0.2616], ["O", 0.0383, 0.9855, 0.5053], ["Be", 0.2025, 0.8893, 0.8843], ["Mg", 0.2457, 0.3551, 0.0591], ["Be", 0.423, 0.6711, 0.1528], ["Be", 0.5217, 0.8217, 0.6061], ["O", 0.1246, 0.8782, 0.0004], ["O", 0.1479, 0.3075, 0.5671], ["O", 0.2261, 0.2926, 0.8909], ["Mg", 0.9131, 0.7553, 0.7814], ["O", 0.4664, 0.5212, 0.4464], ["O", 0.0166, 0.5439, 0.54], ["O", 0.0609, 0.3663, 0.0477], ["O", 0.8471, 0.519, 0.0368], ["O", 0.9203, 0.9856, 0.8956], ["Mg", 0.6607, 0.16, 0.9576], ["Mg", 0.618, 0.6147, 0.7733], ["Mg", 0.6206, 0.3658, 0.7554], ["Be", 0.0208, 0.6805, 0.5631], ["O", 0.4417, 0.8093, 0.4968], ["Be", 0.6505, 0.0404, 0.1471], ["O", 0.2152, 0.2, 0.167], ["Mg", 0.8439, 0.5363, 0.2211], ["O", 0.7693, 0.631, 0.4921], ["Mg", 0.4808, 0.3479, 0.3696], ["Mg", 0.3918, 0.2007, 0.8884], ["O", 0.7871, 0.3633, 0.6967], ["Be", 0.738, 0.9989, 0.3736], ["Be", 0.2567, 0.2798, 0.4765], ["O", 0.9125, 0.8526, 0.0705], ["O", 0.2553, 0.5036, 0.1604], ["Be", 0.4997, 0.263, 0.1416], ["Mg", 0.492, 0.4779, 0.9711], ["Mg", 0.2376, 0.3167, 0.7154], ["Be", 0.2352, 0.4947, 0.2938], ["O", 0.6125, 0.7603, 0.6796], ["Be", 0.4013, 0.941, 0.5462], ["Be", 0.3234, 0.6839, 0.9219], ["Mg", 0.906, 0.1549, 0.9766], ["Be", 0.0058, 0.9546, 0.0147], ["Mg", 0.82, 0.4656, 0.8561], ["O", 0.3876, 0.318, 0.5308], ["Be", 0.8429, 0.9931, 0.7845], ["Be", 0.2191, 0.6171, 0.0817], ["Mg", 0.6408, 0.5335, 0.43], ["O", 0.0186, 0.2108, 0.8526], ["O", 0.7169, 0.0484, 0.8002], ["O", 0.8748, 0.7015, 0.274], ["Mg", 0.7174, 0.2905, 0.2985], ["O", 0.4665, 0.047, 0.4584], ["O", 0.4833, 0.7306, 0.2632], ["Be", 0.5956, 0.021, 0.5464], ["O", 0.0158, 0.4422, 0.825], ["O", 0.9796, 0.69, 0.922], ["O", 0.7427, 0.8233, 0.9055], ["Be", 0.3823, 0.0966, 0.3546], ["O", 0.8364, 0.3546, 0.1938], ["Be", 0.2648, 0.0356, 0.6987], ["Mg", 0.0237, 0.2137, 0.4785], ["Be", 0.821, 0.9257, 0.9817], ["Be", 0.8594, 0.6923, 0.4059], ["Be", 0.9756, 0.4621, 0.4315], ["O", 0.7548, 0.0324, 0.0528], ["O", 0.5586, 0.212, 0.8195], ["O", 0.6797, 0.7569, 0.1108], ["O", 0.9593, 0.7633, 0.4723], ["O", 0.6426, 0.4813, 0.8825], ["Mg", 0.8447, 0.5087, 0.6063], ["O", 0.0117, 0.1726, 0.2912], ["Mg", 0.1873, 0.4895, 0.5244], ["O", 0.3168, 0.8187, 0.8692], ["Be", 0.9948, 0.891, 0.3965], ["Mg", 0.0075, 0.3453, 0.2162], ["O", 0.2422, 0.3681, 0.3561], ["O", 0.626, 0.1514, 0.6018], ["O", 0.2238, 0.6053, 0.3836], ["Mg", 0.0636, 0.6772, 0.2989], ["O", 0.0698, 0.7255, 0.6811], ["Be", 0.5881, 0.488, 0.1887], ["O", 0.8799, 0.9095, 0.6758], ["Mg", 0.128, 0.5847, 0.7833], ["O", 0.4246, 0.3144, 0.0313], ["O", 0.327, 0.1566, 0.7198], ["O", 0.3233, 0.7238, 0.0838], ["O", 0.5038, 0.4762, 0.6796], ["O", 0.9067, 0.1494, 0.606], ["O", 0.6461, 0.3572, 0.4449], ["O", 0.8828, 0.9555, 0.3321], ["Mg", 0.1536, 0.117, 0.9116], ["O", 0.579, 0.3556, 0.2092], ["Be", 0.4488, 0.4434, 0.5595], ["O", 0.2528, 0.1519, 0.4077], ["Mg", 0.9437, 0.2831, 0.7198], ["O", 0.6548, 0.9612, 0.2609], ["Be", 0.0341, 0.7639, 0.0278], ["Be", 0.0919, 0.1379, 0.1774], ["Mg", 0.76, 0.7948, 0.5818], ["O", 0.4268, 0.6025, 0.8577], ["O", 0.1669, 0.9827, 0.7866], ["O", 0.333, 0.0409, 0.9666], ["O", 0.0046, 0.4995, 0.3043], ["Be", 0.634, 0.8252, 0.0015], ["O", 0.4133, 0.2133, 0.2697], ["O", 0.5039, 0.9561, 0.6532], ["O", 0.5145, 0.5735, 0.1131], ["O", 0.9058, 0.3538, 0.4724], ["O", 0.5554, 0.1323, 0.1045], ["Mg", 0.1105, 0.8931, 0.6437], ["Be", 0.8195, 0.3783, 0.0621], ["O", 0.8072, 0.6187, 0.7413], ["Be", 0.8963, 0.0952, 0.3168], ["O", 0.0936, 0.6791, 0.1248], ["Mg", 0.2094, 0.8431, 0.1614], ["O", 0.3467, 0.9763, 0.2708], ["Be", 0.6369, 0.1334, 0.7349], ["Be", 0.6034, 0.6754, 0.1967], ["Be", 0.3898, 0.5351, 0.7446], ["O", 0.6889, 0.933, 0.4914], ["O", 0.7911, 0.2868, 0.965], ["O", 0.2071, 0.5922, 0.9393], ["Mg", 0.6111, 0.8986, 0.7967], ["Be", 0.27, 0.2411, 0.2886], ["Mg", 0.1992, 0.9816, 0.4106], ["O", 0.2676, 0.9585, 0.5795], ["Be", 0.074, 0.3322, 0.9055], ["O", 0.2674, 0.5049, 0.6855], ["Mg", 0.5017, 0.8972, 0.3319], ["Mg", 0.8047, 0.8513, 0.2111], ["Mg", 0.8172, 0.6925, 0.0066], ["O", 0.0389, 0.083, 0.0663], ["Be", 0.3956, 0.9149, 0.9346], ["Mg", 0.031, 0.5362, 0.9979], ["O", 0.5271, 0.889, 0.9534], ["Mg", 0.7654, 0.2504, 0.5328], ["Mg", 0.4506, 0.171, 0.5967], ["Mg", 0.3703, 0.09, 0.1311], ["O", 0.1127, 0.861, 0.3132], ["O", 0.7766, 0.1427, 0.3686]]}, "run_times": ["r²SCAN and HSE06 on the channel's crystal in our DFT code (4 atoms): 11 s on 16 vCPUs (Intel Xeon).", "melt, quench and vibrations of the glass with PET-MAD, 6 runs (140 atoms): 1,438 to 3,359 s each on 4 vCPUs (AMD EPYC, Intel Xeon).", "r²SCAN relaxation of the glass in our DFT code, 6 runs (140 atoms): 114 to 483 s each on 16 vCPUs (AMD EPYC, Intel Xeon).", "levels of the glass in our DFT code, once with HSE06 and twice with dielectric-dependent PBE0, 6 runs (140 atoms): 265 to 585 s each on 16 vCPUs (AMD EPYC, Intel Xeon).", "melt and quench of the insulator on the channel with PET-MAD, 10 runs (325 atoms): 763 to 2,789 s each on 16 vCPUs (AMD EPYC, Intel Xeon).", "r²SCAN relaxation of the stack in our DFT code, 10 runs (415 atoms): 359 to 838 s each on 16 vCPUs (AMD EPYC, Intel Xeon)."]}